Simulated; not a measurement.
{"property": "how strain changes a hop's barrier", "host": "bixbyite Sc2O3", "formula": "Sc2O3", "defect": "an interstitial C", "symbol": "C_i", "method": "Plane-wave PAW DFT, in a supercell of 160 sites with one k-point away from Γ, Gaussian smearing of 0.01 eV and no symmetry, at 0 K and without vibrations, dispersion or spin–orbit coupling. The starts are the lowest form and the highest saddle of the lowest path for long-range travel that a search with elastic bands had found in r²SCAN, without strain and with an older build. r²SCAN relaxed the atoms to 0.005 eV/Å without strain, and to 0.01 at each strain of the series. The saddle, to twice those forces, came from a minimum-mode search that tested its curvature and order once but not its ends, and was mostly followed by relaxations across that mode and our own Newton steps along it. HSE06 and PBEsol each moved the atoms again, without strain. Each method has its own lattice and elastic constants, and its cutoff's middle is 570 eV in r²SCAN, 510 eV in HSE06 and 510 eV in PBEsol. Each relaxed cell was searched for lower electronic states. A strained one starts from the unstrained structure and magnetic order, so another form may come lower under strain. Dipoles come from the stress less the perfect supercell's, averaged over the defect's own symmetry. Charged formation energies have Kumagai and Oba's correction, with r²SCAN's static permittivity and its slope in the strain. Their dipoles take the band edge's own slope, in place of the program's estimated offset. A barrier is a plain difference of energies.", "known_error": "This kind missed its check against measurements. The main methods missed five measured migration volumes, all small, by 93% of their mean size on average. Only one was in a host with a gap, germanium, where r²SCAN has the right sign but over twice the size. No saddle's anisotropy was checked. A migration volume can depend on the supercell's size, mostly in oxides and Ge. In r²SCAN a larger supercell changed 13 of 77 migration volumes by over 10% and 0.5 Å³, with a median of 19% among those. Ten of them were among the 32 in oxides, and two among the five in Ge.", "definitions": "Strain and stress are positive in tension. The conventional cell's a lies along x and its b in the plane of x and y, and tensors are listed as xx, yy, zz, yz, xz and xy. The elastic dipole is minus the formation energy's slope in the strain, with the atoms' chemical potentials fixed. The relaxation volume is that energy's slope in the pressure, where 1 Å³ is 6.24 meV/GPa. It's the crystal's change of volume at a fixed number of sites. An atom's listed neighbours are only its nearest, and may leave out bonds that are over about a tenth longer. A charged defect's values depend on where its electrons go, and have the Fermi level tied to the valence band's top unless they name the conduction band. Where a strain splits either edge, dipoles and slopes take its mean. The barrier is the saddle's energy over the lowest form's, which needn't lie beside it, and leaves out the defect's formation. The migration dipole is the saddle's less the mean over the lowest form's orientations, and a positive migration volume means that pressure raises the barrier. Under biaxial strain the crystal is a film on the named plane with a free face, and under uniaxial stress a bar along the named direction with free sides, both by linear elasticity. Slopes are for the printed orientation under each equivalent plane or direction. The series takes at each sign the one that lowers the energy most, as if the defect could turn, and does so for the form and the saddle separately, so it gives the easiest copy of this hop, which needn't be enough for long-range travel. The barrier's slopes hold only while a strain splits the lowest form's orientations by less than kT.", "notes": ["Another path's top lay within 0.15 eV of this saddle, and could come lower under strain.", "This charge needn't be the stable one at a given Fermi level.", "At a biaxial strain of -2% in r²SCAN, the lowest form may have changed its form, as an atom moved 0.39 Å.", "At a biaxial strain of -1% in r²SCAN, the lowest form may have changed its form, as an atom moved 0.31 Å.", "At a biaxial strain of +1% in r²SCAN, the lowest form may have changed its form, as an atom moved 0.37 Å.", "At a biaxial strain of +2% in r²SCAN, the lowest form may have changed its form, as an atom moved 0.46 Å."], "host_crystal": {"space_group": "Ia-3", "a_b_c_Å": {"r²SCAN": [9.834, 9.834, 9.834], "HSE06": [9.825, 9.825, 9.825], "PBEsol": [9.788, 9.788, 9.788]}, "volume_per_atom_Å3": {"r²SCAN": 11.89, "HSE06": 11.85, "PBEsol": 11.72}, "bulk_modulus_GPa": {"r²SCAN": 182, "HSE06": 182, "PBEsol": 179}, "elastic_constants_in_r²SCAN_GPa": {"C11": 288, "C12": 129, "C44": 93}, "band_gap_eV": {"r²SCAN": 4.44, "HSE06": 5.71, "PBEsol": 3.86}, "gap_under_pressure_meV_per_GPa": {"r²SCAN": 8.3, "HSE06": 8.1, "PBEsol": 6.1}}, "lowest_form": {"charge": -2, "net_spin_μB": 0, "structure_in_r²SCAN": {"point_group_within_0.1_Å": "1", "in_words": "One C has 1 O at 1.43 Å and 4 Sc at 2.02 to 2.27 Å, and lies 0.18 Å from a site of O, which in the perfect crystal has 4 neighbours at a mean 2.12 Å. One O lies between the sites, with 1 C at 1.43 Å and 2 Sc at 2.01 to 2.06 Å.", "nearest_atoms_Å": ["O 0.59 -0.33 0.22", "C -0.59 0.33 -0.22", "Sc 0.42 1.23 1.48", "Sc -2.03 1.14 -1.40", "Sc 0.02 -1.29 -1.51", "Sc -2.05 -0.90 1.00"]}, "Bader_charges_and_volumes_in_r²SCAN": "C -0.92 e and 13.4 Å³; O -1.24 e and 10.9 Å³; the perfect host's O -1.40 e and 14.1 Å³; the perfect host's Sc +2.10 e and 8.6 Å³", "elastic_dipole_eV": {"r²SCAN": [9.6, 14.1, 15.9, 6.3, 2.5, 1.5], "HSE06": [10.0, 14.2, 16.1, 6.1, 2.5, 1.5], "PBEsol": [9.3, 13.2, 14.8, 6.2, 2.5, 1.2]}, "relaxation_volume_Å3": {"r²SCAN": 11.6, "HSE06": 11.8, "PBEsol": 11.1}, "relaxation_volume_with_the_Fermi_level_at_the_conduction_band_Å3": {"r²SCAN": 8.9, "HSE06": 9.2, "PBEsol": 9.1}}, "saddle": {"charge": -2, "net_spin_μB": 0, "structure_in_r²SCAN": {"point_group_within_0.1_Å": "-1", "in_words": "One C lies between the sites, with 2 O at 2.15 Å, 6 Sc at 2.34 to 2.39 Å and 4 O at 2.54 to 2.55 Å. The host's other largest moves are O by 0.40 Å, O by 0.40 Å, O by 0.38 Å and O by 0.38 Å.", "nearest_atoms_Å": ["C 0.00 0.00 0.00", "O 1.06 1.11 1.50", "O -1.06 -1.11 -1.50", "Sc 0.43 0.12 -2.30", "Sc -0.43 -0.12 2.30", "Sc 2.35 0.32 -0.04", "Sc -2.35 -0.32 0.04", "Sc 0.09 -2.37 -0.28", "Sc -0.09 2.37 0.28", "O -1.25 -1.85 1.22", "O 1.25 1.85 -1.22", "O 1.85 -1.19 -1.28", "O -1.85 1.19 1.28"]}, "Bader_charges_and_volumes_in_r²SCAN": "C -1.14 e and 13.0 Å³", "elastic_dipole_eV": {"r²SCAN": [10.3, 11.1, 11.8, -0.1, -10.9, 0.3], "HSE06": [10.7, 11.3, 12.3, -0.3, -11.1, 0.2], "PBEsol": [9.2, 10.1, 10.8, -0.3, -10.3, -0.1]}, "relaxation_volume_Å3": {"r²SCAN": 9.7, "HSE06": 10.0, "PBEsol": 9.0}, "relaxation_volume_with_the_Fermi_level_at_the_conduction_band_Å3": {"r²SCAN": 7.1, "HSE06": 7.4, "PBEsol": 7.0}}, "hop": {"largest_moves_between_its_ends": "C by (-1.9, 0.8, -2.1) Å", "barrier_eV": {"r²SCAN": 1.95, "HSE06": 2.06, "PBEsol": 1.88}, "migration_dipole_eV": {"r²SCAN": [-2.9, -2.0, -1.3, -0.1, -10.9, 0.3], "HSE06": [-2.7, -2.1, -1.1, -0.3, -11.1, 0.2], "PBEsol": [-3.2, -2.3, -1.5, -0.3, -10.3, -0.1]}, "migration_volume_Å3": {"r²SCAN": -1.8, "HSE06": -1.7, "PBEsol": -2.1}, "slopes_of_the_barrier": {"meV_per_%_of_biaxial_strain": {"(0 0 1)": {"r²SCAN": 37, "HSE06": 38, "PBEsol": 40}, "(0 1 0)": {"r²SCAN": 24, "HSE06": 20, "PBEsol": 27}, "(1 0 0)": {"r²SCAN": 8, "HSE06": 9, "PBEsol": 8}}, "meV_per_%_of_strain_under_uniaxial_stress": {"[1 1 0]": {"r²SCAN": 11, "HSE06": 12, "PBEsol": 17}, "[1 -1 0]": {"r²SCAN": 18, "HSE06": 17, "PBEsol": 14}, "[1 0 -1]": {"r²SCAN": -126, "HSE06": -130, "PBEsol": -118}, "[1 0 1]": {"r²SCAN": 144, "HSE06": 145, "PBEsol": 138}, "[0 1 -1]": {"r²SCAN": 2, "HSE06": 0, "PBEsol": -1}, "[0 1 1]": {"r²SCAN": 4, "HSE06": 7, "PBEsol": 7}}}, "classical_rates_with_an_assumed_prefactor_of_1e13_per_s": {"at_400_°C": {"log10_of_hops_per_s": {"r²SCAN": -1.6, "HSE06": -2.4, "PBEsol": -1.1}, "factor_at_1_GPa_of_pressure": {"r²SCAN": 1.2, "HSE06": 1.2, "PBEsol": 1.3}, "range_of_the_methods_in_decades": 1.3}}}, "agreement_of_the_methods": "Each of the defect's volumes and slopes has 3 methods. Of the 12 that aren't close to zero, they agree on every sign, and their range is a median 9% of the largest size.", "series_in_r²SCAN": {"hydrostatic_pressure": {"volume_change_%": [-1.5, 0.0, 1.5], "pressure_GPa": [2.83, 0.0, -2.64], "lowest_form": {"mean_distance_from_C_to_its_1_nearest_O_Å": [1.428, 1.427, 1.427]}, "saddle": {"mean_distance_from_C_to_its_2_nearest_O_Å": [2.136, 2.146, 2.154]}, "barrier_eV": [1.917, 1.949, 1.979]}, "biaxial_strain_on_(0 0 1)_unless_another_is_named": {"strain_%": [-2.0, -1.0, 0.0, 1.0, 2.0], "stress_GPa": [-6.42, -3.11, 0.0, 2.92, 5.64], "volume_change_per_unit_strain": 1.1, "lowest_form": {"plane": ["(0 0 1)", "(0 0 1)", null, "(1 0 0)", "(1 0 0)"], "mean_distance_from_C_to_its_1_nearest_O_Å": [1.456, 1.449, 1.427, 1.459, 1.471]}, "saddle": {"plane": ["(0 0 1)", "(0 0 1)", null, "(1 0 0)", "(1 0 0)"], "mean_distance_from_C_to_its_2_nearest_O_Å": [2.124, 2.134, 2.146, 2.154, 2.162]}, "barrier_eV": [1.997, 1.968, 1.949, 2.035, 2.142]}, "uniaxial_stress_along_[1 1 0]_unless_another_is_named": {"strain_%": [-1.0, 0.0, 1.0], "stress_GPa": [-2.34, 0.0, 2.25], "volume_change_per_unit_strain": 0.42, "lowest_form": {"direction": ["[0 1 -1]", null, "[0 1 1]"], "mean_distance_from_C_to_its_1_nearest_O_Å": [1.423, 1.427, 1.431]}, "saddle": {"direction": ["[1 0 1]", null, "[1 0 -1]"], "mean_distance_from_C_to_its_2_nearest_O_Å": [2.138, 2.146, 2.138]}, "barrier_eV": [1.859, 1.949, 1.926]}}, "run_times": ["r²SCAN relaxation and search for lower states of the perfect supercell, in the DFT code (160 atoms): 311 s on 8 vCPUs (AMD EPYC).", "r²SCAN relaxation and search for lower states, in the DFT code (161 atoms): 539 s on 8 vCPUs (AMD EPYC 9755).", "r²SCAN relaxations and searches for lower states under strain of the perfect supercell, in the DFT code, 7 runs (160 atoms): 413 to 1,121 s each on 8 vCPUs (AMD EPYC).", "r²SCAN relaxations and searches for lower states under strain, in the DFT code (161 atoms): 4,018 s on 8 vCPUs (AMD EPYC 9755).", "r²SCAN saddle search and search for lower states, in the DFT code (161 atoms): 1,864 s on 8 vCPUs (AMD EPYC 9755).", "r²SCAN saddle searches and searches for lower states under strain, in the DFT code (161 atoms): 7,072 s on 8 vCPUs (AMD EPYC 9755).", "HSE06 relaxation and search for lower states of the perfect supercell, in the DFT code (160 atoms): 33 s on one H200.", "HSE06 relaxation and search for lower states, in the DFT code (161 atoms): 39 s on one H100.", "HSE06 saddle search and search for lower states, in the DFT code (161 atoms): 48 s on one H100.", "PBEsol relaxation and search for lower states of the perfect supercell, in the DFT code (160 atoms): 114 s on 8 vCPUs (AMD EPYC).", "PBEsol relaxation and search for lower states, in the DFT code (161 atoms): 257 s on 8 vCPUs (AMD EPYC 9755).", "PBEsol saddle search and search for lower states, in the DFT code (161 atoms): 211 s on 8 vCPUs (AMD EPYC 9755)."]}